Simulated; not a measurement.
{"step": "CH3CH(CH3)NCHC* → CH3C(CH3)NCHC* + H*", "face": "NiSi₂(111)", "about": "Part of a network of reactions for the thermal atomic layer deposition of NiSi2 on itself. The slab was cut from the crystal at rev-vdW-DF2's lattice (a = 5.437 Å), and is 10.9 Å thick, with its lowest 50% of atoms held and Si outermost. In rev-vdW-DF2 it had the lowest surface energy of 18 endings of 9 low-index faces that aren't polar, each in its smallest cell, at chemical potentials midway between those of the film's equilibria with its two neighbouring solids. In rev-vdW-DF2's tests of this slab with Cl, CO and an adatom, a finer k-mesh than the energies' moved an energy of adsorption by up to 0.02 eV (2.5%), a wider cell (where the site was the same) by 0.009 eV (1.1%), and more held layers by 0.01 eV (1.2%), where the percentages are of those energies' mean size.", "method": "Plane-wave PAW DFT in our DFT code. rev-vdW-DF2 made the structures and vibrations, from starts that learned potentials proposed, and r²SCAN+rVV10, optB88-vdW and RPBE are single points on those structures. optB88-vdW is close kin to rev-vdW-DF2, so their agreement shows little, and RPBE has no dispersion, so it binds large fragments too weakly. A star marks what is adsorbed. Each fragment is alone in its cell on a clean face, where a film that grows is crowded and rough. Energies are electronic, with no zero-point energy unless they say so. The slab is Ni36Si72, with its lowest 54 atoms held, in a cell of 1.15 nm² by 30 Å, with a dipole correction. Its k-mesh is 2×2 shifted for structures and 3×3 shifted for energies, which are extrapolated from a Gaussian smearing of 0.2 eV. Each energy had a search for lower electronic states. rev-vdW-DF2's also tested for a magnet, and the other methods have spin only where it found one. Wavenumbers are with the slab held still, so by the reduced mass the stretch of a bond to one of its atoms is too low, by up to about half where that atom is much the lighter. Reactants and products are each at their lowest found, and apart, from runs that aren't among those timed here. Atoms count as bonded within 1.22 times the sum of their covalent radii plus 0.1 Å, and hollows of different stacking aren't told apart.", "search": "The learned potential PET-MAD began 18 scans and 40 guesses with the bonds half made, and refined the lowest, which it also tried at 24 other places. Another learned potential climbed from 32 copies of the lowest tops. DFT tried 3 of the lowest paths, and a lower one may exist. Moves between sites and conformers are taken to be faster than the step. One calculator jumped between all these structures, which is the likely cause of any warning on its trajectory's energy.", "known_errors": ["Against 15 barriers of small molecules on Ru, Rh, Ir and NiAl, derived from measurements (three are those of functionals that match molecular beams, one of them RPBE), the mean absolute error was 0.41 eV (46% of the mean size) in rev-vdW-DF2, 0.50 (55%) in r²SCAN+rVV10, 0.35 (39%) in optB88-vdW and 0.16 (18%) in RPBE. On average rev-vdW-DF2 put the 7 from the gas 0.56 eV (77%) too low, the 5 splittings on the surface 0.29 eV (31%) too low and the 3 recombinations 0.28 eV (22%) too high. In rev-vdW-DF2, 29 differences between them of over 0.2 eV (0.87 on average) were 58% off, and 86% had the right sign. So rev-vdW-DF2 missed our pass mark (0.2 eV and 25%, with differences under 50% off and 85% right in sign). RPBE met it. Trends between faces are barely tested. No measured case had a halogen, a precursor or a large ligand, or was on Mo or a silicide.", "A random 162 steps were searched again on PET-MAD alone, about three times as hard and from another seed. In rev-vdW-DF2 its top was over 0.1 eV lower (about 14% of a typical barrier) in 24, and that much higher in 11. Only 10 of the lower ones were converged saddles that lead to the products, and those were at most 0.5 eV lower.", "As a test of the program alone, VASP made r²SCAN+rVV10 single points on the same structures for 1099 steps of smaller fragments without spin. Its barriers differed from our DFT code's by a mean 0.004 eV (0.6% of their mean size), and by at most 0.03."], "outcome": "The top is a saddle that was converged on DFT's forces, with a negative curvature along its mode. DFT relaxations from its two sides gave the structures before and after it. Those could stop at 0.05 eV/Å, so either may be a shelf and no true minimum.", "top_above_the_reactants_eV": {"rev-vdW-DF2": 1.31, "r²SCAN+rVV10": 1.34, "optB88-vdW": 1.34, "RPBE": 1.49, "range": "0.18 eV, 13% of their mean size (0.03 eV without RPBE)"}, "reaction_energy_eV": {"rev-vdW-DF2": 0.86, "r²SCAN+rVV10": 0.79, "optB88-vdW": 0.87, "RPBE": 0.88, "range": "0.09 eV, 11% of their mean size (0.08 eV without RPBE)", "signs": "agree"}, "rates": {"about": "By transition-state theory, at kT/h over the highest in free energy of the top and the two sides, with no tunnelling, diffusion or count of equivalent paths. Where two fragments meet, a constant is per site, and is to be multiplied by both coverages. The adsorbate's atoms vibrate harmonically on a rigid slab, with imaginary modes and those under 50 cm⁻¹ raised to that, which understates the entropy of what is loosely bound.", "°C": [200, 300, 400], "forward": {"rev-vdW-DF2_zero_point_change_to_the_top_eV": -0.19, "rev-vdW-DF2_prefactor_over_the_top_at_300_°C_per_s": "2.4e+12", "log10_rate_constant_per_s": {"rev-vdW-DF2": [0.4, 2.5, 4.1], "r²SCAN+rVV10": [0.1, 2.3, 3.8], "optB88-vdW": [0.1, 2.3, 3.8], "RPBE": [-1.5, 1.0, 2.7], "range": [1.9, 1.5, 1.4], "range_without_RPBE": [0.3, 0.2, 0.3]}}, "backward": {"rev-vdW-DF2_zero_point_change_to_the_top_eV": -0.05, "rev-vdW-DF2_prefactor_over_the_top_at_300_°C_per_s": "9.1e+11", "log10_rate_constant_per_s": {"rev-vdW-DF2": [7.7, 8.4, 8.9], "r²SCAN+rVV10": [6.5, 7.5, 8.2], "optB88-vdW": [7.4, 8.2, 8.8], "RPBE": [6.0, 7.0, 7.8], "range": [1.7, 1.4, 1.1], "range_without_RPBE": [1.2, 0.9, 0.7]}}}, "in_rev-vdW-DF2": {"apart": {"CH3CH(CH3)NCHC*": "C to 1 Ni and 2 Si; N to 1 Si", "CH3C(CH3)NCHC*": "C to 1 Ni and 1 Si; N to 1 Si", "H*": "H to 1 Si"}, "along_the_path": {"before": {"eV_against_the_top_on_the_structures_mesh": -1.18, "parting_C5–H6_Å": 1.11, "bonded": "C to 1 Ni and 1 Si; N to 1 Si"}, "top": {"eV_against_the_top_on_the_structures_mesh": 0.0, "parting_C5–H6_Å": 1.78, "bonded": "C to 1 Ni and 1 Si; N to 1 Si; H to 1 Si"}, "after": {"eV_against_the_top_on_the_structures_mesh": -0.45, "parting_C5–H6_Å": 3.65, "bonded": "C to 1 Ni and 1 Si; N to 1 Si; H to 1 Si"}}, "at_the_top": {"bonds_to_the_slab_Å": {"C1–Si(s)": [1.81], "C1–Ni(s)": [1.99], "N4–Si(s)": [1.87], "H6–Si(s)": [1.64]}, "own_bonds_Å": {"C1–C2": 1.36, "C2–N4": 1.41, "N4–C5": 1.36, "C5–C7": 1.5, "C5–C11": 1.5}, "bader_charge_e": -1.82, "bader_charges_e": {"C1": -0.98, "C2": 0.32, "N4": -1.4, "C5": 0.45, "C7": 0.02, "C11": 0.03}, "work_function_eV": {"clean": 4.74, "with_it": 3.94}, "d_band_centre_of_the_bonded_atoms_when_clean_eV": -2.67, "largest_move_of_a_slab_atom_Å": 0.2, "wavenumbers_cm-1": "628i 88 133 141 164 199 205 247 300 375 380 415 456 535 596 697 780 810 856 925 964 999 1011 1107 1243 1246 1251 1349 1354 1375 1414 1416 1436 1446 1493 2895 2900 2964 2979 3025 3026 3059", "structure_Å": "C1 0.00 0.00 1.07; C2 1.03 -0.27 1.91; H3 1.34 0.41 2.71; N4 1.75 -1.47 1.77; C5 2.81 -1.83 2.56; H6 4.24 -1.82 1.49; C7 3.36 -0.82 3.53; H8 4.28 -1.20 3.98; H9 2.64 -0.63 4.35; H10 3.57 0.14 3.03; C11 2.95 -3.28 2.92; H12 4.00 -3.56 3.11; H13 2.53 -3.94 2.15; H14 2.38 -3.46 3.85; Ni(s) -0.49 -0.92 -0.62; Si(s) -0.54 1.45 0.13; Si(s) 1.43 -2.01 0.02; Si(s) 5.07 -1.91 0.08"}}, "run_times": ["a search for a fragment's poses with the learned potential PET-MAD (122 atoms): 1,052 s on 16 vCPUs (AMD EPYC).", "a search for a step's saddles with the learned potential PET-MAD (122 atoms): 1,933 s on 16 vCPUs (Intel Xeon).", "rev-vdW-DF2 search for a saddle and its ends in our DFT code, with the learned potential PET-MAD choosing the steps, 2 runs (122 atoms): 654 to 787 s each on 16 vCPUs (AMD EPYC).", "rev-vdW-DF2 relaxation of a slab in our DFT code (108 atoms): 33 s on 16 vCPUs (AMD EPYC).", "rev-vdW-DF2 single point on a slab in our DFT code, with a search for lower electronic states, 3 runs (108 to 122 atoms): 26 to 770 s each on 16 vCPUs (AMD EPYC, Intel Xeon).", "r²SCAN+rVV10 single point on a slab in our DFT code, with a search for lower electronic states, 2 runs (108 to 122 atoms): 154 to 198 s each on 16 vCPUs (AMD EPYC).", "optB88-vdW single point on a slab in our DFT code, with a search for lower electronic states, 2 runs (108 to 122 atoms): 47 to 77 s each on 16 vCPUs (AMD EPYC).", "RPBE single point on a slab in our DFT code, with a search for lower electronic states, 2 runs (108 to 122 atoms): 34 to 46 s each on 16 vCPUs (AMD EPYC).", "searches for saddles and their ends with a learned potential, and not DFT (122 atoms): 19 s on one shared H100.", "rev-vdW-DF2 force constants of an adsorbate by finite differences in our DFT code, 3 runs (122 atoms): 606 to 1,162 s each on 16 vCPUs (AMD EPYC, Intel Xeon)."]}